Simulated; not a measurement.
{"formula": "Ca2La2MgTi3O12", "space_group": "P1", "property": "large polarons", "method": {"name": "r²SCAN, by Fröhlich's model and Feynman's solution of it, from the band masses, the Born charges and the vibrations at Γ", "program": "dft", "known_error": "In our tests on six simple semiconductors and halides, the electrons' coupling lay within 20% of the value that follows from measurements in five (listed by Devreese, arXiv:cond-mat/0004497) and was half of it in CuCl (whose measured phonon we took from memory), and holes, edges of d or f bands and compounds of Pb, Bi or Po weren't tested."}, "notes": ["Masses are in electron masses, at the polar phonons' energy from each band edge, and α is the Fröhlich coupling. The model leaves out short-range forces, which can trap a carrier whatever its α.", "The remaining notes are on the crystal's structure and ground state.", "The gap in r²SCAN is typically 20 to 30% too narrow, by our tests."], "caution": "The crystal's structure or ground state is in some doubt; see the notes after the results.", "values": {"electron_frohlich_coupling": 3.11, "electron_polaron_binding_meV": 243, "electron_polaron_mass_m_e": 3.0, "hole_frohlich_coupling": 4.81, "hole_polaron_binding_meV": 385, "hole_polaron_mass_m_e": null, "mean_longitudinal_polar_phonon_meV": 75}, "structure": {"cell": {"a": 5.471, "b": 5.535, "c": 7.757, "alpha": 89.87, "beta": 89.9, "gamma": 89.79}, "sites": [["Ca", "1a", 0, 0, 0], ["Ca", "1a", 0.496, 0.4152, 0.4827], ["La", "1a", 0.0098, 0.9339, 0.4813], ["La", "1a", 0.5153, 0.4963, 0.0036], ["Mg", "1a", 0.505, 0.9598, 0.2416], ["Ti", "1a", 0.0053, 0.4599, 0.244], ["Ti", "1a", 0.0151, 0.4632, 0.7406], ["Ti", "1a", 0.5139, 0.9675, 0.7452], ["O", "1a", 0.0736, 0.4408, 0.9878], ["O", "1a", 0.2115, 0.1801, 0.2764], ["O", "1a", 0.2186, 0.1783, 0.7038], ["O", "1a", 0.2862, 0.6606, 0.2832], ["O", "1a", 0.2864, 0.6674, 0.6991], ["O", "1a", 0.4233, 0.94, 0.981], ["O", "1a", 0.5734, 0.9784, 0.5029], ["O", "1a", 0.7216, 0.2417, 0.7828], ["O", "1a", 0.7271, 0.2529, 0.2081], ["O", "1a", 0.7921, 0.7446, 0.7837], ["O", "1a", 0.8045, 0.7418, 0.2008], ["O", "1a", 0.9239, 0.4716, 0.4962]], "relaxed_in": "r²SCAN", "starting_structure": "a calculated one from the Materials Project"}, "ground_state": {"method": "r²SCAN", "program": "dft", "energy_above_hull_meV_per_atom": 14, "magnetic_order": "none"}, "notes_on_the_results": {"notes": ["ε∞ is 5.08 and ε₀ is 113, and 1/ε∞ − 1/ε₀, as a mean over directions, is 0.187. The longitudinal polar modes that screen most lie between 48 and 91 meV.", "Electrons, at Γ: the conductivity mass is 1.1, and α uses ⟨√m⟩² = 1.5. Summed over the polar modes, α is 3.11, and with a mean phonon of 75 meV the length √(ħ/2mω) is 5.9 Å. That is only a few atomic spacings, so the model's values are rough, and the carrier may well trap itself and hop. The polaron is bound by 243 meV, and its mass is 3.0. With the band's anisotropy, the coupling adds to the polaron's mass, to first order, as α = 4.26 would in a round band. By direction and band, the masses run from about 0.63 to 35 or more, so one mass stands for them only roughly. Many carriers would lie further from the edge than the band was followed, so the conductivity mass and the polaron's mass are rough.", "Holes, at Γ: the conductivity mass is 3.6, and α uses ⟨√m⟩² = 3.5. Summed over the polar modes, α is 4.81, and with a mean phonon of 75 meV the length √(ħ/2mω) is 3.8 Å. The polaron is bound by 385 meV, and its mass is 14. By direction and band, the masses run from about 1.6 to 6.4 or more, so one mass stands for them only roughly. So heavy a carrier, with so short a length, may really be a small polaron, which this model doesn't describe. Many carriers would lie further from the edge than the band was followed, so the conductivity mass and the polaron's mass are rough. The band is no ellipsoid, and by a rough estimate its warping could change the polaron's mass by over a fifth. So the polaron's mass counts as no value.", "Each band within 0.12 eV of an edge is calculated out to 0.4 Å⁻¹ from it, and interpolated smoothly between the calculated directions. The conductivity mass is from the carriers' mean squared speed in those bands, by Boltzmann's weights. Their kT is set to two fifths of the phonons' energy, so that a parabolic band's current would be carried at that energy.", "For the coupling and the range of masses, a band is taken as a parabola in each direction, which understates α and the polaron's mass where it flattens further out. Where it doesn't reach the phonons' energy, the parabola is fitted where it comes nearest to that, and is rough. In the coupling, a split-off band counts by its Boltzmann factor at 300 K, or is left out if it's over 0.04 eV away and flat in some direction. A polaron's mass is the conductivity mass times the factor that Feynman's whole solution gives for the ellipsoid that best fits its band.", "The remaining notes are on the crystal's structure and ground state.", "Learned potentials relaxed some other structures of this formula and put them higher, and DFT didn't calculate them, so one may still be lower."]}, "run_times": {"this_property": ["r²SCAN DFPT Γ-point phonons, permittivity and Born charges with their ground state (20 atoms, 64 k-points, further k-points of its own for the field's response): 2.1 min on 16 vCPUs (Intel Xeon).", "r²SCAN single point with band energies (20 atoms, 36 k-points, bands at 189 k-points): 42 s on 16 vCPUs (Intel Xeon).", "r²SCAN single point with band energies, 5 runs (20 atoms, 36 k-points): from 26 s (bands at 7 k-points) to 32 s (bands at 15 k-points) on 4 vCPUs (Intel Xeon), summing to 2.5 min.", "r²SCAN single point with band energies (20 atoms, 36 k-points, bands at 190 k-points): 1.8 min on 4 vCPUs (Intel Xeon).", "Together these used 62 vCPU-minutes."]}}